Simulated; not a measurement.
{"series": "Reduction of W(V) with 2 × fluoride, at a net charge of q, to W(IV), with no proton", "what_changes": "the net charge q, by protons", "about": "These values are gathered from the members' own records, and the series may have further members that aren't given here. A pair of members is compared in the methods that have both. The methods disagree on it if two put it in opposite orders, each by more than any stated margin, and it's otherwise too close to tell if one is within that margin. Signs are counted likewise. A percentage is null where the mean size is within the margin. Agreement between methods doesn't show that they're right.", "quantities": [{"quantity": "standard potential against the hydrogen electrode, in V, with 12 outer waters", "methods_and_checks": ["Single points in def2-TZVPD and SMD water, with any CCSD(T) in a local approximation (DLPNO) and near its basis limit, on B3LYP-D4's structures and vibrations of the lowest forms that a learned potential proposed, at 25 °C. Any CCSD(T) has ωB97M-V's outer waters. All methods share their arrangements, which scatter by about 6 kJ/mol a solute, so small differences between members may be chance. Against 76 potentials that were measured, or follow from measured constants, ωB97M-V's values with 12 outer waters were 0.20 V off on average (34% of their mean size), with a mean error of +0.12. The other methods' average misses were: PBE0-D3(BJ) 0.19, r²SCAN-D4 0.31, CCSD(T) 0.08 (on 12). Between like-charged cases that differ only in the ion or the ligand, the 104 changes were off by 35% of their measured mean size, and 96% of the 83 of 0.2 V or more had the right sign. Within one oxidation state, the 46 changes were off by 14% of their measured mean size, and 100% of the 35 of 0.2 V or more had the right sign. The check of ωB97M-V, whose marks were 0.3 V, 50% and 85%, was passed."], "members": [{"member": "q = 0", "note": "[WOF₂(OH)(H₂O)₂] + e⁻ ⇌ [WF₂(OH)₃(H₂O)]⁻.", "ωB97M-V": -1.06, "PBE0-D3(BJ)": -1.13, "r²SCAN-D4": -1.29}, {"member": "q = −1", "note": "[WOF₂(OH)₂]⁻ + H₂O + e⁻ ⇌ [WF₂(OH)₄]²⁻.", "ωB97M-V": -1.13, "PBE0-D3(BJ)": -1.25, "r²SCAN-D4": -1.38}], "agreement": {"margin": 0.05, "all methods": {"on_each_member's_sign": {"agree": 2, "disagree": 0}, "on_each_pair's_order": {"agree": 1, "disagree": 0}}, "PBE0-D3(BJ) against ωB97M-V": {"on_each_member's_sign": {"agree": 2, "disagree": 0}, "on_each_pair's_order": {"agree": 1, "disagree": 0}, "mean_difference": -0.095, "mean_absolute_difference_as_percent_of_the_mean_size": 8.7, "mean_absolute_difference_in_changes_between_members_as_percent_of_their_mean_size": 71.4}, "r²SCAN-D4 against ωB97M-V": {"on_each_member's_sign": {"agree": 2, "disagree": 0}, "on_each_pair's_order": {"agree": 1, "disagree": 0}, "mean_difference": -0.24, "mean_absolute_difference_as_percent_of_the_mean_size": 21.9, "mean_absolute_difference_in_changes_between_members_as_percent_of_their_mean_size": 28.6}}}, {"quantity": "standard potential against the hydrogen electrode, in V, with no outer waters", "methods_and_checks": ["Single points in def2-TZVPD and SMD water, with any CCSD(T) in a local approximation (DLPNO) and near its basis limit, on B3LYP-D4's structures and vibrations of the lowest forms that a learned potential proposed, at 25 °C. Each species' form was chosen by ωB97M-V, allowing for outer waters, and so needn't be its lowest without them, or in another method. Against 76 potentials that were measured, or follow from measured constants, ωB97M-V's values with no outer waters were 0.47 V off on average (83% of their mean size), with a mean error of +0.43. The other methods' average misses were: PBE0-D3(BJ) 0.36, r²SCAN-D4 0.27, LC-ωPBE-D3(BJ) 0.44, CCSD(T) 0.29 (on 12). Between like-charged cases that differ only in the ion or the ligand, the 104 changes were off by 29% of their measured mean size, and 99% of the 83 of 0.2 V or more had the right sign. Within one oxidation state, the 46 changes were off by 18% of their measured mean size, and 100% of the 35 of 0.2 V or more had the right sign. The check of ωB97M-V, whose marks were 0.3 V, 50% and 85%, was missed."], "members": [{"member": "q = 0", "note": "[WOF₂(OH)(H₂O)₂] + e⁻ ⇌ [WF₂(OH)₃(H₂O)]⁻.", "ωB97M-V": -0.95, "PBE0-D3(BJ)": -1.17, "r²SCAN-D4": -1.32, "LC-ωPBE-D3(BJ)": -1.06}, {"member": "q = −1", "note": "[WOF₂(OH)₂]⁻ + H₂O + e⁻ ⇌ [WF₂(OH)₄]²⁻.", "ωB97M-V": -1.56, "PBE0-D3(BJ)": -1.87, "r²SCAN-D4": -1.97, "LC-ωPBE-D3(BJ)": -1.68}], "agreement": {"margin": 0.05, "all methods": {"on_each_member's_sign": {"agree": 2, "disagree": 0}, "on_each_pair's_order": {"agree": 1, "disagree": 0}}, "PBE0-D3(BJ) against ωB97M-V": {"on_each_member's_sign": {"agree": 2, "disagree": 0}, "on_each_pair's_order": {"agree": 1, "disagree": 0}, "mean_difference": -0.265, "mean_absolute_difference_as_percent_of_the_mean_size": 21.1, "mean_absolute_difference_in_changes_between_members_as_percent_of_their_mean_size": 14.8}, "r²SCAN-D4 against ωB97M-V": {"on_each_member's_sign": {"agree": 2, "disagree": 0}, "on_each_pair's_order": {"agree": 1, "disagree": 0}, "mean_difference": -0.39, "mean_absolute_difference_as_percent_of_the_mean_size": 31.1, "mean_absolute_difference_in_changes_between_members_as_percent_of_their_mean_size": 6.6}, "LC-ωPBE-D3(BJ) against ωB97M-V": {"on_each_member's_sign": {"agree": 2, "disagree": 0}, "on_each_pair's_order": {"agree": 1, "disagree": 0}, "mean_difference": -0.115, "mean_absolute_difference_as_percent_of_the_mean_size": 9.2, "mean_absolute_difference_in_changes_between_members_as_percent_of_their_mean_size": 1.6}}}]}